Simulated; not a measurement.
{"formula": "BaHgSe2", "space_group": "Pmc2_1", "property": "relaxed structure and ground state", "method": {"name": "BLYP", "program": "dft", "in_general": "The crystal is relaxed with density functional theory in a plane-wave PAW code, using BLYP, a GGA functional, with spin. DFT starts from a learned potential's guess (PET-MAD or PET-OMat) where that lies near the starting structure, and from the starting structure too where the guess goes far. A few collinear magnetic orders are tried wherever a moment survives, and the relaxation keeps the starting symmetry unless such an order lowers it. All this is at 0 K, for perfectly ordered crystals, without zero-point energy, spin–orbit coupling, a Hubbard U or long-range dispersion forces."}, "structure": {"cell": {"a": 4.532, "b": 15.58, "c": 7.914}, "sites": [["Ba", "2a", 0, 0.1007, 0], ["Ba", "2a", 0, 0.3888, 0.3332], ["Hg", "2b", 0.5, 0.1435, 0.504], ["Hg", "2b", 0.5, 0.3544, 0.8482], ["Se", "2a", 0, 0.2234, 0.62], ["Se", "2b", 0.5, 0.0175, 0.2783], ["Se", "2b", 0.5, 0.2625, 0.1124], ["Se", "2b", 0.5, 0.4696, 0.6214]], "relaxed_in": "BLYP", "starting_structure": "a measured one from the Crystallography Open Database", "before_relaxation": {"space_group": "Pmc2_1", "cell": {"a": 4.358, "b": 14.881, "c": 7.59}, "sites": [["Ba", "2a", 0, 0.1017, 0], ["Ba", "2a", 0, 0.3917, 0.322], ["Hg", "2b", 0.5, 0.1423, 0.5058], ["Hg", "2b", 0.5, 0.3504, 0.8371], ["Se", "2a", 0, 0.2247, 0.6183], ["Se", "2b", 0.5, 0.0166, 0.2766], ["Se", "2b", 0.5, 0.2608, 0.1106], ["Se", "2b", 0.5, 0.4703, 0.612]]}}, "values": {"volume_Å3_per_atom": 34.93, "density_g_per_cm3": 5.89, "formation_energy_eV_per_atom": -1.135, "band_gap_eV": 0.9, "least_direct_gap_eV": 0.93, "magnetic_order": "none"}, "measured": ["Measured at 153 K: a = 4.358 Å, b = 14.881 Å and c = 7.590 Å (Li et al., Journal of the American Chemical Society, 2016; COD 4125072). The relaxed volume is 13.5% larger. In the measured cell, the relaxed fractional coordinates put every atom within 0.08 Å of its measured place."], "notes_on_the_results": {"notes": ["Relaxed BaHgSe₂: space group Pmc2_1, 16 atoms in the primitive cell, 34.93 Å³ per atom, 5.89 g/cm³", "Neighbours: Ba1 has 7 Se at 3.41 to 3.56 Å. Ba2 has 7 Se at 3.43 to 3.58 Å. Hg1 has 4 Se (1 at 2.65, 2 at 2.74 and 1 at 3.32 Å) [HgSe₃ trigonal plane; 1 more Se at 3.61 Å]. Hg2 has 2 Se at 2.53 and 2.54 Å (169° apart) [3 more Se at 3.49 to 3.54 Å]. Se1 has 2 Hg at 2.74 Å (111° apart) and 2 Ba at 3.43 and 3.56 Å. Se2 has 2 Hg at 2.65 and 3.32 Å and 4 Ba (2 at 3.41 and 2 at 3.42 Å). Se3 and Se4 have 1 Hg at 2.53 to 2.54 Å and 4 Ba at 3.45 to 3.58 Å.", "Formation energy: −1.135 eV per atom, from bcc Ba (space group Im-3m), solid Hg (space group R-3m) and trigonal Se (space group P3_121).", "Magnetism: no moments survive from a start with parallel spins.", "Band gap (BLYP): 0.90 eV, indirect, from a point near k = (0.05, 0, 0) to the zone-boundary point k = (0, 0.5, 0). At their nearest, the two edges' k-points lie 0.21 Å⁻¹ apart. The least direct gap is 0.93 eV, at the zone-boundary point k = (0, 0.5, 0). Here k is in the reciprocal axes of the conventional cell."]}, "run_times": {"this_calculation": ["BLYP single point, 2 runs (16 atoms): 29 s (24 k-points, spin-polarised) and 48 s (64 k-points) on 4 vCPUs.", "BLYP relaxation (16 atoms, 24 k-points, 7 steps): 35 s on 4 vCPUs (AMD EPYC).", "BLYP single point with band energies (16 atoms, 40 k-points, bands at 70 k-points): 27 s on 16 vCPUs (AMD EPYC).", "BLYP single point with band energies, 2 runs (16 atoms, 40 k-points): 77 s (bands at 14 k-points) and 78 s (bands at 17 k-points) on 4 vCPUs (Intel Xeon).", "Together these used 25 vCPU-minutes."]}}